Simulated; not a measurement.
{"material": "amorphous Hf₀.₉P₀.₁O₂.₀₅ on GaN", "family": "amorphous insulators on GaN and silicon carbide", "design": {"channel": "GaN", "host": "Hf", "guest": "P", "share": 0.1, "nitrogen": 0}, "what": "one cell of amorphous Hf₀.₉P₀.₁O₂.₀₅", "formula": "Hf32O74P4", "method": "Quenched from the melt with the learned potential PET-MAD, which also gave the vibrations, and relaxed with its cell in r²SCAN (our DFT code). The gap with vibrations is from one snapshot, so its difference from the gap at rest is noisy. A gap is at Γ. It passes over one filled level for every 20 anions, and up to as many empty ones that are spread over fewer than ten atoms. The optical permittivity is from r²SCAN in VASP.", "check_against_measurements": {"summary": "Barriers for holes were compared with 18 photoemission values from three groups, mostly of simple oxides on GaN. A change of insulator within one group's values was 0.63 eV off, against 1.03 eV for predicting no change, but among the metal oxides alone it was hardly better than predicting no change. Barriers for electrons failed the same check (1.6 eV off, no better than no change), and oxynitrides, the interface's own dipole and the other properties are unchecked.", "properties": {"barrier for holes": {"bar": "missed, with an error in a change of 0.63 eV, where 0.5 was allowed and predicting no change gives 1.03", "least_change_taken_as_resolved": "0.65 eV"}}, "failed": {"barrier for electrons": "an error in a change of 1.63 eV, against a bar of 0.50 and 1.60 for predicting no change"}}, "known_limit": "Against 12 measured cases on GaN and SiC, ten of this method's conduction edges were within about 0.8 eV, as often high as low. MgO's was about 3 eV too low, and that of an oxide of Al and Ti 1.5 eV too high. So a change in the barrier for electrons between insulators was no better than predicting none.", "caveats": ["By our own rule, a cell is partly crystallised if its cations' strongest Bragg peak is over half a perfect crystal's. Glassy ones have 0.15 to 0.4 of it, and some lie between.", "The hybrid's gaps of these glasses can miss those of real films by about 2 eV either way. Silica's is 9.9 eV against a measured 8.9 (Afanas'ev and Stesmans, 2000), and MgO's barriers on GaN are 2.3 eV for holes and 0.1 for electrons, against a measured 1.2 and 2.8 (Supardan and colleagues, 2019)."], "quench_ps": 13.8, "partly_crystallised": false, "density_g_cm3": 8.184, "optical_permittivity_zz": 3.902, "gap_ev": {"r2scan": 4.723, "hse06": 5.844, "dielectric_dependent_pbe0": 6.675, "dielectric_dependent_pbe0_with_vibrations": 6.285}, "cations": {"Hf": {"anions_around": 6.562, "median_bond_angstrom": 2.109}, "P": {"anions_around": 4.0, "median_bond_angstrom": 1.532}}, "largest_force_left_ev_angstrom": 0.255, "structure_from_learned_potential": {"lattice_angstrom": [[11.321, 0.0, 0.0], [0.0, 11.321, 0.0], [0.0, 0.0, 11.321]], "sites_fractional": [["O", 0.0907, 0.969, 0.6425], ["Hf", 0.4867, 0.87, 0.8018], ["O", 0.6084, 0.7413, 0.2899], ["O", 0.474, 0.3223, 0.5363], ["O", 0.5276, 0.4942, 0.2547], ["P", 0.0035, 0.5147, 0.1439], ["Hf", 0.3207, 0.9011, 0.0472], ["P", 0.0853, 0.0595, 0.5432], ["Hf", 0.2153, 0.2427, 0.7042], ["O", 0.5777, 0.7825, 0.9341], ["Hf", 0.027, 0.0217, 0.0165], ["O", 0.8868, 0.8062, 0.6967], ["O", 0.9643, 0.7915, 0.4891], ["O", 0.1577, 0.4259, 0.8129], ["O", 0.342, 0.0439, 0.1582], ["O", 0.6851, 0.1082, 0.1321], ["Hf", 0.5104, 0.1098, 0.1228], ["O", 0.9753, 0.1364, 0.5364], ["O", 0.5096, 0.4876, 0.8136], ["O", 0.835, 0.8203, 0.287], ["Hf", 0.8047, 0.3851, 0.2846], ["Hf", 0.4703, 0.8586, 0.3455], ["Hf", 0.4534, 0.1543, 0.8375], ["O", 0.9902, 0.1909, 0.996], ["O", 0.2921, 0.8745, 0.3364], ["O", 0.5216, 0.8663, 0.512], ["O", 0.6272, 0.1104, 0.4845], ["Hf", 0.7983, 0.1925, 0.4956], ["O", 0.3484, 0.8452, 0.671], ["O", 0.7175, 0.3557, 0.1293], ["O", 0.9028, 0.3431, 0.4474], ["Hf", 0.7575, 0.9002, 0.9151], ["O", 0.2203, 0.7618, 0.1131], ["O", 0.6895, 0.2892, 0.3708], ["O", 0.7179, 0.5197, 0.723], ["P", 0.8571, 0.7831, 0.5688], ["O", 0.7675, 0.0897, 0.9057], ["Hf", 0.8612, 0.4733, 0.6145], ["O", 0.9118, 0.3354, 0.7183], ["O", 0.1951, 0.1392, 0.5552], ["Hf", 0.2292, 0.6681, 0.3609], ["O", 0.8333, 0.0701, 0.3627], ["O", 0.0727, 0.7052, 0.3099], ["O", 0.3379, 0.8285, 0.8889], ["Hf", 0.7493, 0.9636, 0.2387], ["Hf", 0.6379, 0.9766, 0.6004], ["Hf", 0.6334, 0.6202, 0.8464], ["Hf", 0.5957, 0.7296, 0.1056], ["O", 0.9912, 0.4392, 0.0343], ["O", 0.7903, 0.7089, 0.8913], ["O", 0.6036, 0.5684, 0.0253], ["Hf", 0.2104, 0.9023, 0.7666], ["O", 0.4453, 0.8081, 0.1427], ["Hf", 0.335, 0.4712, 0.8655], ["Hf", 0.5167, 0.2225, 0.4043], ["O", 0.9088, 0.6075, 0.1611], ["O", 0.9697, 0.562, 0.7432], ["O", 0.5364, 0.5554, 0.549], ["O", 0.5105, 0.0335, 0.7179], ["O", 0.052, 0.6946, 0.9859], ["O", 0.1113, 0.0294, 0.1798], ["O", 0.7129, 0.8649, 0.0867], ["O", 0.1743, 0.3811, 0.5848], ["Hf", 0.139, 0.5574, 0.6578], ["Hf", 0.4027, 0.6871, 0.5957], ["O", 0.9361, 0.8992, 0.916], ["O", 0.7761, 0.0985, 0.6496], ["O", 0.8103, 0.6551, 0.5418], ["O", 0.36, 0.3047, 0.7912], ["O", 0.128, 0.2208, 0.3336], ["O", 0.5278, 0.7109, 0.7279], ["O", 0.7626, 0.5476, 0.3491], ["Hf", 0.7627, 0.2232, 0.7745], ["P", 0.1695, 0.6615, 0.0396], ["O", 0.9014, 0.2483, 0.2126], ["O", 0.6715, 0.8986, 0.7644], ["O", 0.5917, 0.2558, 0.768], ["O", 0.5701, 0.9846, 0.2672], ["O", 0.5163, 0.2342, 0.9961], ["O", 0.8916, 0.0301, 0.1378], ["O", 0.2159, 0.4953, 0.3593], ["Hf", 0.8113, 0.2082, 0.058], ["O", 0.294, 0.085, 0.7761], ["O", 0.2549, 0.6124, 0.9519], ["Hf", 0.9079, 0.6827, 0.3485], ["O", 0.4899, 0.2565, 0.2244], ["Hf", 0.9898, 0.1134, 0.2842], ["O", 0.2227, 0.6715, 0.5342], ["O", 0.1744, 0.9583, 0.9454], ["O", 0.4652, 0.009, 0.9612], ["O", 0.0815, 0.2009, 0.7968], ["O", 0.8202, 0.3178, 0.9159], ["Hf", 0.0034, 0.3365, 0.8755], ["Hf", 0.5343, 0.398, 0.1041], ["Hf", 0.0989, 0.3831, 0.42], ["Hf", 0.5686, 0.4084, 0.6591], ["O", 0.7264, 0.3341, 0.6012], ["Hf", 0.9615, 0.719, 0.8333], ["O", 0.1368, 0.5628, 0.135], ["O", 0.0155, 0.5259, 0.5204], ["O", 0.3843, 0.4315, 0.0268], ["O", 0.3904, 0.0999, 0.3941], ["O", 0.7618, 0.8703, 0.5298], ["O", 0.1244, 0.7435, 0.7543], ["Hf", 0.5864, 0.5897, 0.3803], ["O", 0.0938, 0.0024, 0.4168], ["O", 0.3182, 0.5691, 0.7044], ["Hf", 0.2485, 0.047, 0.3156], ["O", 0.9986, 0.4462, 0.2626], ["O", 0.4169, 0.6837, 0.4029]]}, "structure_after_r2scan": {"lattice_angstrom": [[11.897, -0.246, -0.101], [-0.246, 10.436, -0.082], [-0.101, -0.082, 11.479]], "sites_fractional": [["O", 0.0857, 0.9714, 0.6498], ["Hf", 0.4728, 0.8569, 0.8216], ["O", 0.6159, 0.8004, 0.3056], ["O", 0.4918, 0.3134, 0.5303], ["O", 0.5597, 0.5546, 0.2255], ["P", 0.9854, 0.5371, 0.136], ["Hf", 0.3096, 0.9091, 0.046], ["P", 0.0722, 0.0493, 0.5407], ["Hf", 0.213, 0.2594, 0.7307], ["O", 0.4981, 0.6989, 0.9233], ["Hf", 0.0361, 0.0419, 0.0049], ["O", 0.8779, 0.7877, 0.692], ["O", 0.924, 0.8315, 0.4812], ["O", 0.1437, 0.4257, 0.7946], ["O", 0.3303, 0.0685, 0.1528], ["O", 0.6724, 0.0841, 0.1081], ["Hf", 0.5039, 0.1117, 0.1207], ["O", 0.9542, 0.0836, 0.4926], ["O", 0.535, 0.5022, 0.7904], ["O", 0.8742, 0.873, 0.2704], ["Hf", 0.8125, 0.3766, 0.3004], ["Hf", 0.4451, 0.8871, 0.3354], ["Hf", 0.4584, 0.1699, 0.8361], ["O", 0.9788, 0.2164, 0.0076], ["O", 0.2764, 0.8682, 0.3112], ["O", 0.4928, 0.871, 0.5047], ["O", 0.6176, 0.0861, 0.4988], ["Hf", 0.7852, 0.1683, 0.4997], ["O", 0.348, 0.853, 0.6808], ["O", 0.7318, 0.3538, 0.1415], ["O", 0.8981, 0.3326, 0.4568], ["Hf", 0.787, 0.8966, 0.9567], ["O", 0.2406, 0.7424, 0.1131], ["O", 0.6861, 0.2871, 0.3826], ["O", 0.7318, 0.5377, 0.7077], ["P", 0.8466, 0.7641, 0.5654], ["O", 0.7673, 0.0812, 0.901], ["Hf", 0.8764, 0.4562, 0.626], ["O", 0.9119, 0.2892, 0.7178], ["O", 0.1325, 0.1815, 0.5706], ["Hf", 0.2311, 0.6623, 0.3558], ["O", 0.7914, 0.066, 0.3497], ["O", 0.0745, 0.7053, 0.3423], ["O", 0.3173, 0.8209, 0.8907], ["Hf", 0.7149, 0.9465, 0.2297], ["Hf", 0.6217, 0.9406, 0.614], ["Hf", 0.6614, 0.6419, 0.8419], ["Hf", 0.5521, 0.6923, 0.0952], ["O", 0.9627, 0.4627, 0.0249], ["O", 0.8173, 0.7074, 0.9066], ["O", 0.6514, 0.56, 0.0055], ["Hf", 0.2161, 0.9113, 0.7663], ["O", 0.4508, 0.8407, 0.1421], ["Hf", 0.3884, 0.5177, 0.8742], ["Hf", 0.5244, 0.2033, 0.399], ["O", 0.9284, 0.6634, 0.1484], ["O", 0.9568, 0.5348, 0.774], ["O", 0.5459, 0.5711, 0.5311], ["O", 0.5313, 0.0221, 0.7411], ["O", 0.077, 0.7034, 0.9731], ["O", 0.0892, 0.017, 0.1758], ["O", 0.69, 0.8181, 0.0889], ["O", 0.229, 0.3903, 0.5903], ["Hf", 0.1678, 0.5631, 0.6686], ["Hf", 0.4138, 0.7034, 0.5762], ["O", 0.9539, 0.9099, 0.901], ["O", 0.7653, 0.0618, 0.6508], ["O", 0.8563, 0.6218, 0.5267], ["O", 0.3587, 0.3284, 0.8252], ["O", 0.1118, 0.1986, 0.3379], ["O", 0.5455, 0.7558, 0.6932], ["O", 0.7643, 0.5691, 0.3324], ["Hf", 0.7549, 0.2099, 0.7745], ["P", 0.1729, 0.6439, 0.0376], ["O", 0.8953, 0.2249, 0.2229], ["O", 0.6558, 0.8484, 0.8519], ["O", 0.592, 0.2629, 0.7641], ["O", 0.5564, 0.0301, 0.2775], ["O", 0.523, 0.2506, 0.994], ["O", 0.874, 0.0137, 0.0954], ["O", 0.2038, 0.4738, 0.3583], ["Hf", 0.8111, 0.205, 0.0547], ["O", 0.3044, 0.0956, 0.7604], ["O", 0.2424, 0.5645, 0.9602], ["Hf", 0.9145, 0.7056, 0.3314], ["O", 0.5062, 0.2726, 0.2226], ["Hf", 0.9604, 0.0681, 0.2913], ["O", 0.2436, 0.6691, 0.527], ["O", 0.1819, 0.9787, 0.945], ["O", 0.4479, 0.0146, 0.9589], ["O", 0.0939, 0.1929, 0.8345], ["O", 0.8107, 0.321, 0.9098], ["Hf", 0.9937, 0.3467, 0.8694], ["Hf", 0.5702, 0.4065, 0.0985], ["Hf", 0.1167, 0.3577, 0.4551], ["Hf", 0.5894, 0.419, 0.6433], ["O", 0.7338, 0.3219, 0.6071], ["Hf", 0.9687, 0.7193, 0.8322], ["O", 0.1209, 0.557, 0.137], ["O", 0.0397, 0.4906, 0.559], ["O", 0.4411, 0.5065, 0.0433], ["O", 0.3766, 0.0866, 0.3864], ["O", 0.723, 0.7995, 0.54], ["O", 0.1219, 0.7381, 0.7426], ["Hf", 0.6089, 0.6299, 0.3773], ["O", 0.1219, 0.9815, 0.4346], ["O", 0.3375, 0.5952, 0.7184], ["Hf", 0.2274, 0.0562, 0.3033], ["O", 0.9656, 0.4712, 0.2532], ["O", 0.4154, 0.6881, 0.3788]]}, "run_times": ["r²SCAN and HSE06 on the channel's crystal in our DFT code (4 atoms): 11 s on 16 vCPUs (Intel Xeon).", "melt, quench and vibrations of the glass with PET-MAD, 6 runs (110 atoms): 2,249 to 2,726 s each on 4 vCPUs (AMD EPYC).", "r²SCAN relaxation of the glass in our DFT code, 6 runs (110 atoms): 255 to 842 s each on 16 vCPUs (AMD EPYC).", "levels of the glass in our DFT code, once with HSE06 and twice with dielectric-dependent PBE0, 6 runs (110 atoms): 584 to 987 s each on 16 vCPUs (AMD EPYC, Intel Xeon).", "melt and quench of the insulator on the channel with PET-MAD, 10 runs (287 atoms): 633 to 1,623 s each on 16 vCPUs (AMD EPYC, Intel Xeon).", "r²SCAN relaxation of the stack in our DFT code, 10 runs (377 atoms): 579 to 1,246 s each on 16 vCPUs (AMD EPYC)."]}